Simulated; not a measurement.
{"formula": "Mg3Te2Se", "space_group": "Cc", "property": "effective masses", "method": {"name": "r²SCAN+rVV10 without spin–orbit coupling or phonons, as the bare bands' conductivity masses, averaged over each edge's carriers at 300 K", "program": "The DFT code and BoltzTraP2 26.3.1", "known_error": "In our tests against HSE06 with spin–orbit coupling, r²SCAN's mean masses were 8% off for the electrons of 12 semiconductors and 13% off for the holes of nine, which were mostly too light."}, "notes": ["A carrier's mass is the harmonic mean over directions.", "The distance to the next band is the least at one k-point, among the states within 0.1 eV of the edge.", "Spin–orbit coupling on its heavy atoms can change the masses markedly.", "The remaining notes are on the crystal's structure and ground state.", "The gap in r²SCAN+rVV10 is typically 20 to 30% too narrow, by our tests.", "With spin–orbit coupling a gap in r²SCAN+rVV10 is usually too narrow, so it needn't be nearer the real one than the gap without."], "values": {"electron_mass_mₑ": 0.21, "electron_masses_by_direction_mₑ": {"at 8° from a": 0.21, "along b": 0.21, "at 8° from the normal to the ab plane": 0.21}, "electron_density_of_states_mass_mₑ": 0.2, "effective_density_of_conduction_states_at_300_K_per_cm3": 2.3e+18, "conduction_bottom_at": "Γ", "distance_to_the_next_conduction_band_eV": 0.88, "hole_mass_mₑ": 1.2, "hole_masses_by_direction_mₑ": {"at 3° from the normal to the ab plane": 0.58, "at 3° from a": 1.9, "along b": 3.9}, "hole_density_of_states_mass_mₑ": 2.9, "effective_density_of_valence_states_at_300_K_per_cm3": 1.2e+20, "valence_top_at": "Γ", "distance_to_the_next_valence_band_eV": 0.0}, "structure": {"cell": {"a": 7.672, "b": 13.301, "c": 7.658, "beta": 109.33}, "sites": [["Mg", "4a", 0, 0.0735, 0], ["Mg", "4a", 0.0055, 0.239, 0.5225], ["Mg", "4a", 0.0302, 0.416, 0.023], ["Te", "4a", 0.3851, 0.0843, 0.1393], ["Te", "4a", 0.3874, 0.254, 0.6392], ["Se", "4a", 0.3868, 0.4202, 0.1406]], "relaxed_in": "r²SCAN+rVV10", "starting_structure": "a calculated one from the Alexandria database"}, "ground_state": {"method": "r²SCAN+rVV10", "program": "dft", "energy_above_hull_meV_per_atom": 18, "magnetic_order": "none"}, "run_times": {"this_property": ["r²SCAN+rVV10 single point with band energies, 6 runs (12 atoms, 3×3×3 k-mesh): from 12 s (bands at 52 k-points) to 38 s (bands at 320 k-points) on 16 vCPUs (AMD EPYC), summing to 2.8 min.", "BoltzTraP2, band interpolation and Boltzmann transport (12 atoms, 5 bands, 757 irreducible k-points): 41 s on 4 vCPUs (AMD EPYC).", "Together these used 47 vCPU-minutes."]}}